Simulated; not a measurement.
{"formula": "Zr3GeN2", "space_group": "P6_3/mmc", "property": "electric field gradients and quadrupole couplings", "method": {"name": "r²SCAN", "program": "dft", "known_error": "In our tests on 74 crystals, 83 quadrupole couplings of various elements lay typically 10% from the measured ones, and within 25% four times in five, though small ones can be far off."}, "notes": ["The gradients are for atoms at rest. Vzz is the tensor's principal value of largest size. A coupling is the size of eQVzz/h, for the isotope's tabulated quadrupole moment Q (Stone, IAEA, INDC(NDS)-0833, 2021). A site's number counts its element's sites in the structure's order."], "caution": "Some of these results are doubtful; see the notes after them.", "structure": {"cell": {"a": 3.233, "c": 19.228}, "sites": [["Zr", "2a", 0, 0, 0], ["Zr", "4f", "1/3", "2/3", 0.1373], ["Ge", "2b", 0, 0, 0.25], ["N", "4f", "1/3", "2/3", 0.5678]], "relaxed_in": "r²SCAN", "starting_structure": "a calculated one from the Open Quantum Materials Database"}, "values": {"sites": {"Zr1": {"Vzz_1e21_V_per_m2": -0.24, "asymmetry": 0.0, "isotope": "91Zr", "quadrupole_coupling_size_MHz": 1.04, "highest_NQR_line_MHz": 0.312}, "Zr2": {"Vzz_1e21_V_per_m2": 0.46, "asymmetry": 0.0, "isotope": "91Zr", "quadrupole_coupling_size_MHz": 1.95, "highest_NQR_line_MHz": 0.584}, "Ge": {"Vzz_1e21_V_per_m2": -20.2, "asymmetry": 0.0, "isotope": "73Ge", "quadrupole_coupling_size_MHz": 96.0, "highest_NQR_line_MHz": 16.0}, "N": {"Vzz_1e21_V_per_m2": -0.23, "asymmetry": 0.0, "Vzz_axis": "along c", "isotope": "14N", "quadrupole_coupling_size_MHz": 0.115, "highest_NQR_line_MHz": 0.086}}}, "ground_state": {"method": "r²SCAN", "program": "dft", "energy_above_hull_meV_per_atom": 102, "magnetic_order": "none"}, "notes_on_the_results": {"notes": ["By Löwdin's projections, N's p orbital along the axis of Vzz holds 1.41 electrons, and the two across it 1.40 each on average. These counts move charge from anions to cations, so they compare only between sites with like neighbours, and to about 0.03 electron. In our tests an imbalance of under 0.2 electron followed the gradient poorly.", "At Zr1, Zr2 and Ge, a coarser mesh of k-points may change the gradient by up to a quarter, or by 0.04 × 10²¹ V/m² where it is small."]}, "run_times": {"this_property": ["r²SCAN single point with electric field gradients (12 atoms, 1,600 k-points): 9 s on 16 vCPUs (AMD EPYC).", "r²SCAN single point with electric field gradients (12 atoms, 675 k-points): 19 s on 4 vCPUs (AMD EPYC).", "r²SCAN single point (12 atoms, 675 k-points): 21 s on 4 vCPUs (AMD EPYC).", "Together these used 5.1 vCPU-minutes."]}}